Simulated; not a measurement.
{"property": "binding energies and charge levels of a defect pair", "host": "4H-SiC", "formula": "SiC", "space_group": "P6_3mc", "defect": "B on a site of C next to Sc on a site of Si", "symbol": "B_C–Sc_Si", "method": "The defects' values and the gaps are calculated by DFT, and not measured. The main ones are the hybrid HSE06's, with r²SCAN's beside them where those were obtained. The program is the DFT code, a plane-wave PAW code, at 420 eV, with one mean-value k-point in each supercell. In every functional the cell is held at r²SCAN's lattice, and the host's sites and the distances between them are r²SCAN's. At each charge r²SCAN relaxed many starts in the small cell (sites, bonds made or broken, spins and random moves), and the best of those in the main cell. HSE06 then relaxed the best few at the charges that might be stable, with further starts where a carrier might settle on one atom. In the main cell the lowest states' energies add r²SCAN's change from that k-point to a 2×2×2 mesh. Charged cells have Kumagai and Oba's correction (Phys. Rev. B 89, 195205), by our own code, with the static permittivity. Band edges are the perfect crystal's in the same functional, a hybrid's from a coarse mesh plus r²SCAN's change to a fine one, and they aren't shifted to the measured gap. As a check of the size, r²SCAN's lowest structures were relaxed again in the large cell. There is no spin–orbit coupling, dispersion term or vibrational energy. Each run's spin is collinear and fixed. Open shells with no net spin were tried only on dangling bonds in a covalent crystal, or where some moments had turned over by themselves. Holes on separate anions were mostly tried only with parallel spins, so their net spin is undecided.", "known_error": "Against 60 measured levels of pairs, most of them in Si and none a deep one in an oxide, this method's HSE06 missed by 0.09 eV on average and by at most 0.42, so close levels or spins may be in the wrong order, and 14 of the 60 came out metastable or at or beyond a band's edge. Against 18 measured binding energies HSE06 missed by 0.21 eV on average and by at most 0.74, nearly always binding too strongly. Other functionals' values weren't checked against measurements. Levels in wide-gap oxides and nitrides are probably less sure, since they move with the share of exact exchange. The large cell moved about 95% of r²SCAN's levels and bindings by 0.09 eV or less, though it tends to move a layered host's further. Searching 61 defects again, with three times the random moves, found a lower state in HSE06 for 5 of them, by 0.2 to 0.5 eV, and at 7 of 183 stable charges.", "definitions": "The two parts are nearest neighbours of their kinds of site, except where an atom has left its site and joins them, and an interstitial lies beside its partner or on an atom beside it. A binding energy is the separate parts' energy less the pair's, so it's positive where they attract. At a fixed charge the parts share it in the cheapest way that their counted states allow, which may leave a hole (h⁺) or an electron (e⁻) to the crystal. At a given Fermi level each has its own stable charge, and electrons come and go at that level. A neutral defect is the lowest of its neutral state and its charged ones with their carriers given to the crystal, at the band's edge or self-trapped. Each charge has the lowest sites, shape and spin that were found for it, so a level may join states on unlike sites. Levels are thermodynamic. Stable charges, structures and unlabelled values are HSE06's. A level at or just beyond an edge is of a localised state, and may lie inside the real gap, above all where HSE06's is too narrow. Another functional's values are for the same charges, from its own valence band, and may lie outside its own gap. They're left out where no such state was obtained in it, or its lowest isn't counted. A state isn't counted if a carrier has over 30% of its weight spread on the far half of the atoms, so shallow, hydrogen-like levels are missing, and such a donor or acceptor shows as charged across the gap. Nor is one in which the host breaks down at an extreme charge, by joining its anions with more holes than the parts bring or by further atoms leaving their sites, though most that have a milder charge's shape do count, as do most pairs with v_O at +2. Such states weren't searched in full. A state's energy is its cell's less the perfect cell's, with its electrons exchanged at the valence band's top and no reservoir for its atoms. Its nearest atoms are in Å from its middle. An atom's moment is the spin in its share of the cell, which can be a neighbour's dangling bond's. A small v is a vacancy.", "notes_with_values_in_HSE06_unless_they_name_another_method": ["Some of these results are doubtful; see the notes after them."], "band_gap_eV": {"HSE06": 3.14, "r2SCAN": 2.6}, "binding_energies": {"at_fixed_charge": [{"reaction": "B_C(+1) + Sc_Si(0) + 2 h⁺ → B_C–Sc_Si(+3)", "binding_eV": {"HSE06": 1.92}}, {"reaction": "B_C(0) + Sc_Si(0) → B_C–Sc_Si(0)", "binding_eV": {"HSE06": 1.5, "r2SCAN": 1.23, "r2SCAN_in_the_large_cell": 1.27}}, {"reaction": "B_C(0) + Sc_Si(-1) → B_C–Sc_Si(-1)", "binding_eV": {"HSE06": 0.63, "r2SCAN": 0.55, "r2SCAN_in_the_large_cell": 0.59}}, {"reaction": "B_C(-1) + Sc_Si(-1) → B_C–Sc_Si(-2)", "binding_eV": {"HSE06": -1.16, "r2SCAN": -1.14, "r2SCAN_in_the_large_cell": -1.12}}], "by_fermi_level_in_HSE06": [{"fermi_level": "the valence band's top", "reaction": "B_C(+1) + Sc_Si(0) → B_C–Sc_Si(+3) + 2 e⁻", "binding_eV": {"HSE06": 1.92}}, {"fermi_level": "mid-gap", "reaction": "B_C(-1) + Sc_Si(-1) → B_C–Sc_Si(-1) + e⁻", "binding_eV": {"HSE06": -0.34}}, {"fermi_level": "the conduction band's bottom", "reaction": "B_C(-1) + Sc_Si(-1) → B_C–Sc_Si(-2)", "binding_eV": {"HSE06": -1.16}}], "between_neutral_defects_in_HSE06": {"binding_eV": {"HSE06": 1.5}, "with_their_carriers_in_the_crystal": []}, "further_apart_in_r2SCAN": {"charge": -2, "about": "Some pairings beyond nearest neighbours, on the nearest pair's kinds of site, each relaxed once at its spin, with no search. A negative energy means that it's bound more strongly.", "pairings": [{"sites_apart_Å": 3.15, "energy_above_the_nearest_pair_eV": {"r2SCAN": -1.19}}, {"sites_apart_Å": 3.61, "energy_above_the_nearest_pair_eV": {"r2SCAN": -0.86}}, {"sites_apart_Å": 4.4, "energy_above_the_nearest_pair_eV": {"r2SCAN": -0.79}}]}}, "stable_charges_in_HSE06": [3, 0, -1, -2], "charge_transition_levels": [{"transition": "(+3/0)", "above_valence_band_eV": {"HSE06": 0.17}, "below_conduction_band_in_HSE06_eV": 2.97}, {"transition": "(0/-1)", "above_valence_band_eV": {"HSE06": 1.34, "r2SCAN": 0.91, "r2SCAN_in_the_large_cell": 0.88}, "below_conduction_band_in_HSE06_eV": 1.8}, {"transition": "(-1/-2)", "above_valence_band_eV": {"HSE06": 2.39, "r2SCAN": 2.04, "r2SCAN_in_the_large_cell": 2.02}, "below_conduction_band_in_HSE06_eV": 0.75}], "levels_of_metastable_charges_between": [{"transition": "(+3/+2)", "above_valence_band_eV": {"HSE06": 0.29}, "below_conduction_band_in_HSE06_eV": 2.85}, {"transition": "(+2/+1)", "above_valence_band_eV": {"HSE06": 0.31}, "below_conduction_band_in_HSE06_eV": 2.83}], "parts_alone": {"B_C": {"stable_charges_in_HSE06": [1, 0, -1], "charge_transition_levels": [{"transition": "(+1/0)", "above_valence_band_eV": {"HSE06": 0.09, "r2SCAN": -0.1, "r2SCAN_in_the_large_cell": -0.04}, "below_conduction_band_in_HSE06_eV": 3.05}, {"transition": "(0/-1)", "above_valence_band_eV": {"HSE06": 0.6, "r2SCAN": 0.34, "r2SCAN_in_the_large_cell": 0.31}, "below_conduction_band_in_HSE06_eV": 2.54}]}, "Sc_Si": {"stable_charges_in_HSE06": [0, -1], "charge_transition_levels": [{"transition": "(0/-1)", "above_valence_band_eV": {"HSE06": 0.47, "r2SCAN": 0.23, "r2SCAN_in_the_large_cell": 0.2}, "below_conduction_band_in_HSE06_eV": 2.67}], "levels_at_or_just_beyond_an_edge_in_HSE06": [{"transition": "(+1/0)", "above_valence_band_eV": {"HSE06": -0.04, "r2SCAN": -0.22}, "below_conduction_band_in_HSE06_eV": 3.18}]}}, "states": [{"method": "HSE06, with r²SCAN's change to the finer mesh in its energy", "charge": 4, "stable_for_fermi_levels_eV": null, "net_spin_μB": 0, "structure": "One Sc lies 0.51 Å from a 4-fold site of Si, with 3 C at 2.07 to 2.35 Å and 1 B at 2.51 Å. One B lies between the sites, with 3 C at 1.59 to 1.70 Å, 3 Si at 2.19 to 2.24 Å and 1 Sc at 2.51 Å. A 4-fold site of C is empty, 1.56 Å from the Sc and 2.14 Å from the B. Those two atoms are 2.51 Å apart.", "energy_eV": {"HSE06": -1400.187}, "of_which_Kumagai_Oba_correction_eV": 2.783}, {"method": "HSE06, with r²SCAN's change to the finer mesh in its energy", "charge": 3, "stable_for_fermi_levels_eV": [0.0, 0.17], "net_spin_μB": 1, "structure": "One B lies 0.83 Å from a 4-fold site of Si, with 3 C at 1.60 to 1.73 Å and 1 Sc at 2.06 Å. One Sc lies between the sites, with 1 B at 2.06 Å, 5 C at 2.15 to 2.68 Å and 3 Si at 2.39 to 2.74 Å. Those two atoms are 2.06 Å apart. Its largest moments, in μB, are 0.42 on Sc, 0.17 on Si and 0.10 on B.", "energy_eV": {"HSE06": -1401.023}, "of_which_Kumagai_Oba_correction_eV": 1.657, "nearest_atoms": ["B 0.31 0.15 -0.97", "Sc -0.31 -0.15 0.97", "C 1.65 -0.69 -0.78", "C 0.24 1.75 -0.79", "C -1.19 -0.71 -0.91", "Si -1.70 -1.00 2.72", "Si 1.77 -0.77 -2.74", "Si 0.24 1.89 -2.74", "C -2.78 0.11 1.73", "Si -1.30 -0.77 -2.79"]}, {"method": "HSE06, with r²SCAN's change to the finer mesh in its energy", "charge": 2, "stable_for_fermi_levels_eV": null, "net_spin_μB": 0, "structure": "One B lies 0.82 Å from a 4-fold site of Si, with 3 C at 1.62 to 1.70 Å and 1 Sc at 1.99 Å. One Sc lies between the sites, with 1 B at 1.99 Å, 5 C at 2.16 to 2.68 Å and 3 Si at 2.32 to 2.71 Å. Those two atoms are 1.99 Å apart.", "energy_eV": {"HSE06": -1400.73}, "of_which_Kumagai_Oba_correction_eV": 0.75}, {"method": "HSE06", "charge": 1, "stable_for_fermi_levels_eV": null, "net_spin_μB": 1, "structure": "One B lies 0.60 Å from a 4-fold site of C, with 3 Si at 1.93 to 1.98 Å and 1 Sc at 2.24 Å. One Sc lies on a 4-fold site of Si, with 4 C at 2.13 to 2.91 Å and 1 B at 2.24 Å. Those two atoms are 2.24 Å apart. Its largest moments, in μB, are 0.15 on C and 0.10 on C.", "energy_eV": {"HSE06": -1400.421}, "of_which_Kumagai_Oba_correction_eV": 0.218}, {"method": "HSE06, with r²SCAN's change to the finer mesh in its energy", "charge": 0, "stable_for_fermi_levels_eV": [0.17, 1.34], "net_spin_μB": 0, "structure": "One B lies 0.57 Å from a 4-fold site of C, with 3 Si at 1.92 to 1.97 Å and 1 Sc at 2.23 Å. One Sc lies on a 4-fold site of Si, with 3 C at 2.11 to 2.16 Å and 1 B at 2.23 Å. Those two atoms are 2.23 Å apart.", "energy_eV": {"HSE06": -1400.509}, "of_which_Kumagai_Oba_correction_eV": 0, "nearest_atoms": ["B 0.01 -1.07 -0.30", "Sc -0.01 1.07 0.30", "Si 1.69 -1.42 0.56", "Si -1.69 -1.45 0.55", "Si -0.01 -0.57 -2.20", "C 1.69 2.22 -0.22", "C -1.70 2.23 -0.22", "C -0.01 1.23 2.45", "C 1.52 -3.17 -0.18"], "next_state_found": {"method": "HSE06, with r²SCAN's change to the finer mesh in its energy", "higher_by_eV": {"HSE06": 0.08}, "net_spin_μB": 0, "structure": "One B lies 0.58 Å from a 4-fold site of C, with 3 Si at 1.94 to 1.95 Å and 1 Sc at 2.23 Å. One Sc lies on a 4-fold site of Si, with 3 C at 2.11 to 2.12 Å and 1 B at 2.23 Å. Those two atoms are 2.23 Å apart."}}, {"method": "HSE06, with r²SCAN's change to the finer mesh in its energy", "charge": -1, "stable_for_fermi_levels_eV": [1.34, 2.39], "net_spin_μB": 1, "structure": "One B lies 0.36 Å from a 4-fold site of C, with 3 Si at 1.90 to 1.91 Å and 1 Sc at 2.15 Å. One Sc lies on a 4-fold site of Si, with 3 C at 2.11 to 2.15 Å and 1 B at 2.15 Å. Those two atoms are 2.15 Å apart. Its largest moments, in μB, are 0.55 on B and 0.20 on Sc.", "energy_eV": {"HSE06": -1399.169}, "of_which_Kumagai_Oba_correction_eV": 0.095, "nearest_atoms": ["B 0.00 -1.03 -0.32", "Sc 0.00 1.03 0.32", "Si 1.63 -1.60 0.47", "Si -1.63 -1.61 0.47", "Si 0.00 -0.70 -2.20", "C -1.73 2.07 -0.28", "C 1.73 2.08 -0.28", "C 0.00 1.08 2.46"], "next_state_found": {"method": "HSE06, with r²SCAN's change to the finer mesh in its energy", "higher_by_eV": {"HSE06": 0.02}, "net_spin_μB": 1, "structure": "One B lies on a 4-fold site of C, with 3 Si at 1.91 Å and 1 Sc at 2.19 Å. One Sc lies on a 4-fold site of Si, with 3 C at 2.10 to 2.11 Å and 1 B at 2.19 Å. Those two atoms are 2.19 Å apart. Its largest moments, in μB, are 0.54 on B and 0.20 on Sc."}}, {"method": "HSE06, with r²SCAN's change to the finer mesh in its energy", "charge": -2, "stable_for_fermi_levels_eV": [2.39, 3.14], "net_spin_μB": 0, "structure": "One B lies on a 4-fold site of C, with 3 Si at 1.87 to 1.88 Å and 1 Sc at 2.17 Å. One Sc lies on a 4-fold site of Si, with 4 C at 2.11 to 2.92 Å and 1 B at 2.17 Å. Those two atoms are 2.17 Å apart.", "energy_eV": {"HSE06": -1396.779}, "of_which_Kumagai_Oba_correction_eV": 0.533, "nearest_atoms": ["B 0.00 0.00 1.08", "Sc 0.00 0.00 -1.08", "Si 0.00 1.80 1.61", "Si 1.56 -0.90 1.61", "Si -1.56 -0.90 1.60", "C 0.00 -2.04 -1.62", "C -1.77 1.01 -1.62", "C 1.78 1.02 -1.62"], "next_state_found": {"method": "HSE06, with r²SCAN's change to the finer mesh in its energy", "higher_by_eV": {"HSE06": 0.2}, "net_spin_μB": 0, "structure": "One B lies on a 4-fold site of C, with 3 Si at 1.86 to 1.87 Å and 1 Sc at 2.12 Å. One Sc lies on a 4-fold site of Si, with 3 C at 2.11 to 2.14 Å and 1 B at 2.12 Å. Those two atoms are 2.12 Å apart."}}], "search": {"charges_tried": [-4, -3, -2, -1, 0, 1, 2, 3, 4], "r2SCAN_relaxations_in_the_small_cell": 533, "r2SCAN_relaxations_in_the_main_cell": 61, "HSE06_relaxations": 30}, "host_crystal": {"lattice": "relaxed in r²SCAN", "primitive_cell_Å": ["3.0775 0.0000 0.0000", "-1.5388 2.6652 0.0000", "0.0000 0.0000 10.0765"], "atoms_Å": ["Si 0.0000 0.0000 10.0762", "Si 0.0000 0.0000 5.0380", "Si 0.0000 1.7768 2.5194", "Si 1.5388 0.8884 7.5577", "C 0.0000 0.0000 1.8885", "C 0.0000 0.0000 6.9268", "C 0.0000 1.7768 4.4143", "C 1.5388 0.8884 9.4526"], "static_permittivity_in_r2SCAN_xx_yy_zz": [9.7, 9.7, 10.4], "supercells": {"small": {"atoms": 96, "nearest_image_Å": 10.7}, "main": {"atoms": 160, "nearest_image_Å": 12.3, "matrix": [[0, 4, 0], [2, -1, -1], [-5, -2, 0]], "k_point": [0.188, 0.145, 0.25]}, "large": {"atoms": 320, "nearest_image_Å": 15.9}}}, "notes_on_the_results": {"notes_with_values_in_HSE06_unless_they_name_another_method": ["B_C–Sc_Si(+3) is metastable: in r²SCAN the same atoms are 0.38 eV lower as another defect, which isn't counted and wasn't itself searched. There: One B lies 0.71 Å from a 4-fold site of Si, with 3 C at 1.55 to 1.69 Å and 1 Sc at 2.23 Å. One Sc lies between the sites, with 1 B at 2.23 Å, 5 C at 2.23 to 2.92 Å and 5 Si at 2.45 to 2.79 Å. A 4-fold site of C is empty, 2.60 Å from the B and 1.43 Å from the Sc. Those two atoms are 2.23 Å apart. Its largest moments, in μB, are 0.34 on Sc, 0.20 on Si and 0.19 on Si.", "B_C–Sc_Si(+3) has rearranged so that the B lies 0.83 Å from a site of Si, so its binding and levels aren't those of a plain pair on nearest sites.", "In HSE06, for Fermi levels from 0.00 to 0.20 eV, the atoms of B_C–Sc_Si are lowest at the charge +4, by up to 0.30 eV, with an atom on or near another's site. That is taken as another defect and isn't counted, so the charges that are given as stable there are only metastable. There: One B lies 0.76 Å from a 4-fold site of Si, with 3 C at 1.55 to 1.69 Å and 1 Sc at 2.19 Å. One Sc lies between the sites, with 1 B at 2.19 Å, 5 C at 2.24 to 2.89 Å and 5 Si at 2.50 to 2.85 Å. A 4-fold site of C is empty, 2.64 Å from the B and 1.45 Å from the Sc. Those two atoms are 2.19 Å apart.", "Sc_Si(+1) has another spin within 0.1 eV, so its spin is undecided."]}, "run_times": ["search of many r²SCAN relaxations, four at a time, in the small cell, 13 runs (96 atoms): 615 to 1,503 s each on 16 vCPUs (AMD EPYC, Intel Xeon).", "r²SCAN relaxation, in the main cell, 65 runs: 22 to 208 s each on 8 vCPUs (AMD EPYC, Intel Xeon).", "HSE06 band edges, in the primitive cell (8 atoms): 8 s on 32 vCPUs (AMD EPYC).", "r²SCAN band edges, in the primitive cell, 2 runs (8 atoms): 6 to 10 s each on 32 vCPUs (AMD EPYC).", "HSE06 relaxation, in the main cell, 31 runs: 5 to 13 s each on one H100.", "r²SCAN single point, in the main cell on 2×2×2 k-points, 35 runs: 35 to 102 s each on 16 vCPUs (AMD EPYC, Intel Xeon).", "r²SCAN single point, in the main cell, 15 runs: 21 to 113 s each on 8 vCPUs (AMD EPYC, Intel Xeon).", "r²SCAN relaxation, in the large cell: 31 s on 32 vCPUs (AMD EPYC).", "r²SCAN relaxation, in the large cell, 4 runs: 5 to 8 s each on one H100."]}